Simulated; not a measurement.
{"formula": "Pb3SnTe4", "space_group": "P4/mmm", "property": "point defect", "of": {"defect": "Te vacancy", "site": ["Te", "1d", 0.5, 0.5, 0.5]}, "method": {"name": "HSE06 supercell at one k-point, with the atoms held where r²SCAN+rVV10 left them after a search in PBEsol, and corrected for its size", "program": "VASP 6.6.1, with our DFT code for the band gap and the permittivities, our DFT code for the step to the valence-band top, and pydefect 0.10.1 for the correction", "known_error": "Seven anion vacancies' levels were 0.5 eV from measured ones on average. Any check of this hybrid's levels against measurement, here or in the notes, used r²SCAN's step from the supercell's highest filled level to the valence-band top. None was repeated with the hybrid's own step, which is used here. That step is calculated in our DFT code, and is taken to be the same in VASP."}, "notes": ["The remaining notes are on the crystal's structure and ground state.", "Without spin–orbit coupling, the gap in r²SCAN+rVV10 of a compound of Pb, Bi or Po can be far wider than the real one, as it is in PbTe and Bi₂Te₃.", "With spin–orbit coupling a gap in r²SCAN+rVV10 is usually too narrow, so it needn't be nearer the real one than the gap without."], "caution": "Some of these results are doubtful; see the notes after them.", "values": {"host_band_gap_eV": 0.65, "stable_charges": [2, 0], "further_charges_may_be_stable": true, "transition_levels": [{"charges": "+2/0", "above_valence_band_eV": 0.34, "below_conduction_band_eV": 0.31}]}, "structure": {"cell": {"a": 4.563, "c": 12.904}, "sites": [["Pb", "1a", 0, 0, 0], ["Pb", "2h", 0.5, 0.5, 0.2508], ["Sn", "1b", 0, 0, 0.5], ["Te", "1c", 0.5, 0.5, 0], ["Te", "1d", 0.5, 0.5, 0.5], ["Te", "2g", 0, 0, 0.2534]], "relaxed_in": "r²SCAN+rVV10", "starting_structure": "a calculated one from the Materials Project"}, "ground_state": {"method": "r²SCAN+rVV10", "program": "our DFT code", "energy_above_hull_meV_per_atom": 5, "magnetic_order": "none"}, "notes_on_the_results": {"notes": ["Charges from +4 to 0 were calculated, in a supercell of 48 atoms whose images lie 10.2 Å apart. There, at one mean-value k-point, away from Γ, VASP relaxed 17 defect structures with PBEsol, and then, with r²SCAN+rVV10, the best at each charge that the defect held. A relaxation stops, often at its first step in the second functional, once it is predicted to gain under 4 meV more in the first or 8 meV in the second, and that gain is counted. One that runs out of steps may have up to 50 meV left. The size correction (after Kumagai and Oba) uses a static permittivity taken as over 200. In our DFT code's perturbation theory with r²SCAN a polar vibration is imaginary, at 43i cm⁻¹, perhaps only for want of k-points, and that vibration is taken as real and very soft. That functional gives this crystal a direct gap of only 0.54 eV, so the permittivity is a rough one, from a coarse k-mesh that avoids the points of high symmetry. Of three sites it is on the one that is lowest at a charge of +2, by 0.04 and 0.09 eV in PBEsol. Its other charges were started only there, and on another site its levels may differ.", "VASP then ran HSE06 on three of the defect's structures and on the perfect cell, with the atoms held. Those are the states that were stable in r²SCAN or might become so, and the hybrid hasn't tested any other charge. The valence-band top is the perfect cell's highest level, moved by HSE06's own step from its k-point to the true top, and the gap of 0.6 eV is HSE06's by our DFT code. Spin–orbit coupling is left out, and may narrow that gap by up to about 1 eV. The step from the perfect cell's highest filled level to the valence-band top is 0.36 eV, by two HSE06 runs in our DFT code on r²SCAN+rVV10's structures: the perfect supercell at its one k-point, and the crystal's own cell on a k-mesh. Having only one k-point shifts that level, usually downwards through the exact exchange, and counting the step from it cancels that error.", "As the Fermi level rises through the gap, the defect's charge goes from +2 to 0. (+2/0) lies 0.34 eV above the valence-band top and 0.31 eV below the conduction-band bottom. It takes more than one electron at once, but there the charge +1 lies 0.06 eV higher, so near that a negative U isn't shown. No negative state was found to be stable in the gap.", "Counting from the valence-band top, the study from r²SCAN+rVV10's energies, in the same gap, has (+2/0) at 0.28 eV.", "At a charge of +2, its 2 nearest Pb (at first 3.22 Å away) move about 0.05 Å outwards, and its 4 nearest Sn (at first 3.23 Å away) move about 0.15 Å outwards. At a charge of 0, its 2 nearest Pb (at first 3.22 Å away) move by 0.1 to 0.6 Å inwards, and its 4 nearest Sn (at first 3.23 Å away) move by up to 0.2 Å outwards and 0.5 Å inwards.", "No run was made at a negative charge, since the search stops where PBEsol shows no level of the defect's own for more electrons, so such a state isn't ruled out."]}, "run_times": {"this_property": ["Our DFT code, r²SCAN single point, 2 runs (8 atoms): 5 s (32 k-points) and 6 s (128 k-points) on 4 vCPUs (AMD EPYC).", "Our DFT code, r²SCAN single point with band energies, 3 runs (8 atoms): from 7 s (100 k-points, bands at 4 k-points) to 12 s (147 k-points, bands at 4 k-points) on 4 vCPUs (AMD EPYC), summing to 31 s.", "Our DFT code, HSE06 single point with band energies (8 atoms, 72 k-points, bands at 1 k-point): 80 s on 16 vCPUs (AMD EPYC).", "Our DFT code, r²SCAN DFPT permittivity and Born charges with their ground state (8 atoms, 36 k-points): 11 min on 4 vCPUs (Intel Xeon Platinum 8259CL).", "Our DFT code, r²SCAN DFPT Γ-point phonons with their ground state (8 atoms, 36 k-points): 23 min on 4 vCPUs (Intel Xeon Platinum 8488C).", "pydefect, finite-size charge corrections, 20 runs: 2 to 4 s each on 4 vCPUs, summing to 52 s.", "Our DFT code, HSE06 single point of the perfect supercell for the step to the valence-band top (48 atoms, 1 k-point): 46 s on 16 vCPUs (Intel Xeon).", "Our DFT code, HSE06 single point with band edges for the step to the valence-band top (8 atoms, 72 k-points): 66 s on 16 vCPUs (Intel Xeon).", "Its runs, timed or not, include those on the perfect crystal, and the semilocal search for the defect's structures."]}}